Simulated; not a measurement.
{"formula": "Ag3Sn3Se8", "space_group": "R-3m", "property": "band gap", "method": {"name": "HSE06, without phonons or spin–orbit coupling", "program": "dft", "known_error": "In our tests HSE06 left no gap in two magnets that are measured to have one of about 1 eV or more."}, "notes": ["The calculation keeps the crystal's symmetry, so it could miss a gap that needs orbitals or charges to order, or atoms to pair."], "caution": "Some of these results are doubtful; see the notes after them.", "values": {"band_gap_eV": 0.0, "sizes_of_the_largest_moments_within_atomic_spheres_μB": {"Ag": 0.19}}, "structure": {"cell": {"a": 7.96, "c": 19.412}, "sites": [["Ag", "3a", 0, 0, 0], ["Ag", "6c", 0, 0, 0.3878], ["Sn", "9d", 0.5, 0, 0.5], ["Se", "6c", 0, 0, 0.2473], ["Se", "18h", 0.1539, 0.8461, 0.0871]], "relaxed_in": "r²SCAN+rVV10", "starting_structure": "a calculated one from the Alexandria database"}, "ground_state": {"method": "r²SCAN+rVV10", "program": "dft", "energy_above_hull_meV_per_atom": 32, "band_gap_eV": 0.0, "band_gap_with_spin_orbit_eV": 0.0, "magnetic_order": "ferromagnetic", "kind_of_order_is_decided_in_this_method": false}, "notes_on_the_results": {"notes": ["It isn't counted as a half-metal in HSE06: the majority spin has a gap of 0.09 eV, but the Fermi level lies at or beyond its upper edge.", "HSE06's run for the gap ends with other moments than the ground state's: the net moment per formula unit goes from 0.70 to 1.04 μB.", "The remaining notes are on the crystal's structure and ground state.", "The magnetic order is undecided, since a rougher run with opposed spins, which are slight within the atomic spheres, ended near or below parallel spins and wasn't followed up. DFT often gives a metal weak moments that the real one lacks, so this one's may not be real."]}, "run_times": {"this_property": ["HSE06 single point with band energies (14 atoms, 50 k-points, bands at 5 k-points, spin-polarised): 2.2 min on 16 vCPUs (AMD EPYC).", "PBEsol+U single point (14 atoms, 2×2×2 k-mesh, spin-polarised): 10 s on 4 vCPUs (AMD EPYC).", "HSE06 single point (14 atoms, 50 k-points, spin-polarised): 2.7 min on 16 vCPUs (AMD EPYC).", "Together these used 79 vCPU-minutes."]}}